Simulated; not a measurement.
{"formula": "CdCoBr4", "space_group": "C222_1", "property": "relaxed structure and formation energy", "method": {"name": "r²SCAN+U+rVV10 (U = 2.3 eV on Co)", "program": "dft", "known_error": "On oxides and halides with a U in our tests, it missed measured formation enthalpies by 0.03 eV per atom and volumes by 2% on average. Its competing phases and elements may have used any of our builds. Put on one zero, their energies agreed within 0.13 meV per atom in nine of ten, but about one magnetic run in fifty ended in another state."}, "notes": ["A learned potential took the relaxation's first steps, and DFT finished it. No distortion of lower symmetry was looked for, except any that an order of spins or orbitals brings, so the crystal may be unstable against one.", "The hull is built from a list of measured and predicted phases of these elements, in the same method. Most of those were relaxed by a learned potential and then loosely by DFT, which in a few left the potential's cell as it was.", "The energies of the metals with a U, and of O₂, F₂ and Cl₂, each have a shift that is fitted to measured formation enthalpies.", "A label such as Br1 counts that element's sites, in the structure's order.", "The formation energy is relative to hcp Cd, Co's fitted energy and solid Br₂.", "Our list of phases has no other structure of this formula, so none was compared.", "In our tests on five chlorides and bromides, the gap in r²SCAN with a U was up to 1.5 eV too narrow.", "r²SCAN+U+rVV10 can choose the wrong magnetic order, or give one to a crystal that really has none."], "caution": "Some of these results are doubtful; see the notes after them.", "structure": {"cell": {"a": 8.791, "b": 9.219, "c": 9.017}, "sites": [["Cd", "4b", 0, 0.163, 0.25], ["Co", "4a", 0.3612, 0, 0], ["Br", "8c", -0.0047, 0.2754, 0.5135], ["Br", "8c", 0.237, 0.0163, 0.761]], "relaxed_in": "r²SCAN+U+rVV10 (U = 2.3 eV on Co)", "before_relaxation": {"source": "a calculated one from the Alexandria database", "space_group": "C222_1", "cell": {"a": 9.65, "b": 9.743, "c": 9}, "sites": [["Cd", "4b", 0, 0.1678, 0.25], ["Co", "4a", 0.3413, 0, 0], ["Br", "8c", 0.0144, 0.2983, 0.506], ["Br", "8c", 0.2128, 0.009, 0.7728]]}}, "values": {"formation_energy_eV_per_atom": -0.782, "energy_above_hull_meV_per_atom": 82, "band_gap_eV": 3.06, "gap_is_direct": false, "least_direct_gap_eV": 3.11, "density_g_per_cm3": 4.46, "volume_Å3_per_atom": 30.45, "magnetic_order": "antiferromagnetic", "kind_of_order_is_decided_in_this_method": true, "net_moment_μB_per_formula_unit": 0.0, "dimensions_of_bonding": 3, "is_polar": false, "nearest_neighbours_Å": {"Co–Br": 2.42, "Cd–Br": 2.59}, "neighbours": {"Cd": "4 Br (2 at 2.59 and 2 at 2.66 Å) [CdBr₄ tetrahedron, angles 102 to 133°]", "Co": "4 Br (2 at 2.42 and 2 at 2.43 Å) [CoBr₄ tetrahedron, angles 103 to 126°]", "Br1": "1 Co at 2.43 Å and 1 Cd at 2.59 Å (Co–Br–Cd 107°)", "Br2": "1 Co at 2.42 Å and 1 Cd at 2.66 Å (Co–Br–Cd 110°)"}, "lowest_mixture_of_other_formulas": [{"formula": "CdBr2", "space_group": "P6_3mc", "share_of_atoms": 0.5, "formation_energy_eV_per_atom": -1.048, "structure_is_from": "the Materials Project"}, {"formula": "CoBr2", "space_group": "P-3m1", "share_of_atoms": 0.5, "formation_energy_eV_per_atom": -0.679, "structure_is_from": "the Materials Project"}], "energy_above_that_mixture_meV_per_atom": 82}, "notes_on_the_results": {"notes": ["Through its 4 Br, Cd shares corners with 4 Co. Through its 4 Br, Co shares corners with 4 Cd.", "Occupations of the d shells' natural orbitals, out of 1 for each spin, with U = 2.3 eV on Co: Co, majority 1.00 × 5 and minority 0.99 × 2, 0.14, 0.11, 0.09.", "The electrons with a U may settle in several states, and this is the lowest that a search found in this cell.", "The band gap is indirect, from Γ to the zone-boundary point k = (0, 1, 0.5). The least direct gap lies at Γ. Here k is in the reciprocal axes of the conventional cell."]}, "run_times": {"relaxation_and_ground_state": ["The learned potential PET-OMat, first guess at the structure, which DFT may not use (12 atoms): 9 s on 4 vCPUs (Intel Xeon).", "r²SCAN+U+rVV10 single point, 8 runs (12 atoms): from 21 s (32 k-points, light settings) to 51 s (32 k-points, spin-polarised) on 4 vCPUs (Intel Xeon), summing to 4.9 min.", "r²SCAN+U+rVV10 single point, 15 runs (spin-polarised): from 7 s (12 atoms, 72 k-points, light settings) to 35 s (24 atoms, 36 k-points, light settings) on 16 vCPUs, summing to 5.3 min.", "r²SCAN+U+rVV10 search for the lowest filling of the orbitals, 2 runs (12 atoms, 8 k-points, spin-polarised, light settings): 56 s to 2.5 min each on 4 vCPUs (Intel Xeon).", "r²SCAN+U+rVV10 relaxation, 2 runs (12 atoms, 32 k-points, spin-polarised): 12 s (2 steps) and 23 s (10 steps) on 16 vCPUs.", "r²SCAN+U+rVV10 single point with band energies, 3 runs (12 atoms, 108 k-points, spin-polarised): from 17 s (bands at 11 k-points) to 60 s (bands at 77 k-points) on 16 vCPUs, summing to 1.7 min.", "Together these used 2.6 vCPU-hours."]}}